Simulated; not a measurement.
{"property": "capture of carriers at a defect's level", "host": "silicon", "formula": "Si", "space_group": "Fd-3m", "defect": "Co on a site of Si", "symbol": "Co_Si", "level": "(0/-1)", "series": ["Capture at the levels of Co_Si in silicon", "Capture at the (0/-1) level of Co_Si in silicon, alone and with a neighbouring defect", "Capture at the (0/-1) level of defects on a site of Si in silicon", "Capture at the (0/-1) level of Co on a group-IV site, in several hosts"], "method": "Every value is calculated by DFT, and not measured, in our plane-wave PAW DFT code. Each is under its method's name: the screened hybrid HSE06; DD-r²SCAN, which is r²SCAN with a share of 1/ε∞ = 0.089 of unscreened exact exchange; the middle-range hybrid HISS; or plain r²SCAN, whose gap is too narrow. The cell has 216 sites, on r²SCAN's lattice, with a shifted 2×2×2 k-mesh and smooth cutoffs centred on 390 eV (HSE06 and HISS) and 510 eV (DD-r²SCAN and r²SCAN). Each charge's start came from a search of many sites, shapes and spins in r²SCAN and HSE06. HSE06 relaxed those starts. To find two states that a downhill path joins, one charge's structure is then given the other charge and relaxed. Each method relaxed both states at those spins, and followed each along the line through the minima, with closed shells kept unpolarised. Lower electronic states were searched for at both minima's structures, and not at the other points. The points take a looser SCF tolerance than the default, which moved a test's energy by under 0.2 meV. Where the carrier leaves its orbital on the defect, the difference of the two curves is extended as a straight line. Levels have Kumagai and Oba's correction (Phys. Rev. B 89, 195205), and count from that method's own band edges. Cross-sections follow Alkauskas, Yan and Van de Walle (Phys. Rev. B 90, 075202), on each method's anharmonic curves. All take HSE06's electron–phonon coupling with the bands within 26 meV of the edge, uncorrected for the cell's charge, and a point charge's Sommerfeld factor at HSE06's harmonic mean mass. That analysis is by our own code. There is no spin–orbit coupling, dispersion term, vibrational entropy or narrowing of the gap by vibrations.", "lab_check": {"result": "This kind missed most of the marks that were set before it was compared with measurements. Only its levels passed. The figures are HSE06's, mostly for Si, Ge and GaN, and no gate oxide or silicon nitride was checked.", "levels": "Passed in HSE06 and DD-r²SCAN, and missed in the other two. 55 of 57 were found, and missed by 0.13 eV on average (10% of the gap), and by up to 0.67. DD-r²SCAN's missed by 0.13, HISS's by 0.18 and r²SCAN's by 0.28. Differences within a host missed by 0.14 eV, which is 90% of their mean size, though those over 0.2 eV had the right sign in 93% of pairs. The only three in oxides (Ga₂O₃ and ZnO) were all about 0.4 eV too shallow (34 to 71% of their depth). HSE06's gaps of GaN and AlN are 8% too narrow, and the other hybrids' 5 to 16% too wide. Oxides' gaps may be further off.", "relaxation_energies": "Missed. 20 were too large by 0.17 eV on average (53% of the measured mean), as an offset and not a factor, and the other hybrids' were larger still. In GaN about 0.07 eV of that comes from how the measured ones are defined. Changes within a host were good to 28%, and those over 0.1 eV had the right sign in 96% of pairs. Ten phonon energies were 37% too low, largely as they leave out the ions beyond the cell.", "light": "Missed. All 16 energies were too low, by 0.45 eV on average (17%; DD-r²SCAN's missed by 12% and HISS's by 11%) and by up to 1.3 in ZnO, though changes over 0.2 eV within a host all had the right sign. Ten widths in GaN were within 11% on average, but their order was unreliable.", "cross_sections": "Missed badly. 30 of 44 got a value. The 16 that release under three times their relaxation energy were off by a median factor of 10, and by up to 10⁵. The other 14 were off by a median factor of about 6,000, and by up to 10¹⁰ or more, nearly all too low, as were all 7 at attractive centres.", "barriers": "Missed. The cross-sections' own had a value for only 11, which missed by 0.02 eV on average, or as much as their size. Of the 16 classical barriers on the curves, 8 were under 0.1 eV, and the rest were 0.12 to 2.3 eV. So a high barrier or a small cross-section here doesn't show that the real capture is slow."}, "known_error": "A random sample, of 69 levels of 25 defects, was repeated in HSE06 in a cell about twice as large, at one k-point. In gaps over 2 eV the levels moved by 0.3% of the gap on average, the relaxation energies by 1.5% of their mean and the barriers by 5% of theirs. In narrower gaps those were 1.3%, 7% and 27%, the last mostly in a few cases. Cross-sections typically moved under twofold, but at worst by over 10⁵ (in Ge). By the later, fuller set of those repeats, about one in nine distances between the minima, and one in seven Huang–Rhys factors, moved by 10% or more. Searching 26 crossings in all coordinates changed their barriers by about 20% of their mean, and lowered 5 by over 0.1 eV. In a small cell, VASP's HSE06 repeated 172 sums of the two relaxation energies to 0.3% of their mean in the wider gaps, and to 0.5% in the narrower. In one more it ended in another electronic state, and was 55% higher. A barrier that rests on an extended curve is rough. Searching 47 defects again, with three times the random moves, found a state that was over 0.1 eV lower at 5 of their 154 stable charges (3%), all in oxides.", "definitions": "Q is the mass-weighted distance along the straight line from the higher charge's minimum (x = 0) to the lower's (x = 1). A charge's relaxation energy is its energy at the other's structure above its own minimum. Its phonon energy is from the cell's curvature along Q about that minimum, and its Huang–Rhys factor counts the phonons in its relaxation. A barrier on the curves is the least classical energy at which the two states meet, with the carrier at its band's edge. Tunnelling or a crossing off the line can make a real activation energy far lower, and a repulsive centre's field adds to it. Marcus's is (released − λ)²/4λ, for the mean relaxation energy λ, where the two are within twofold. A capture is inverted if it releases more than the final charge's relaxation energy. Light's energies are vertical ones, between the level and that band's edge. They're given where they lie in the gap and both charges keep the carrier on the defect, and don't show that it glows. A width is at half height, for a Gaussian. It takes one vibration along the line for all those in the cell, and so is narrower than they would give wherever soft and stiff ones both take part. A cross-section is for direct capture by many phonons alone, into one final structure, and is the coefficient over √(3kT/m), with the density-of-states mass. It leaves out capture through excited or hydrogen-like states, other vibrations, Auger capture and light, so a real one can be far larger. The carrier is taken to be in its band, though many oxides trap holes by themselves. A host's atom between the sites, with an empty site beside it, has sometimes just swung aside by about 1 Å, with its bonds whole. A small v is a vacancy.", "notes_with_values_in_HSE06_unless_they_name_another_method": ["Some of these results are doubtful; see the notes after them."], "band_gap_eV": {"HSE06": 1.14, "DD-r²SCAN": 1.15, "HISS": 1.42, "r²SCAN": 0.77}, "level_above_valence_band_eV": {"HSE06": 0.55, "DD-r²SCAN": 0.58, "HISS": 0.67, "r²SCAN": 0.49}, "distance_between_the_minima_u½Å": {"HSE06": 1.7, "DD-r²SCAN": 1.64, "HISS": 1.27, "r²SCAN": 1.48}, "longest_move_of_an_atom_Å": {"HSE06": 0.1, "DD-r²SCAN": 0.1, "HISS": 0.07, "r²SCAN": 0.09}, "states": [{"charge": 0, "net_spin_μB": 1, "structure_in_HSE06": "One Co lies on a 4-fold site of Si, with 4 Si at 2.33 Å.", "relaxation_energy_eV": {"HSE06": 0.12, "DD-r²SCAN": 0.12, "HISS": 0.12, "r²SCAN": 0.08}, "phonon_energy_meV": {"HSE06": 19, "DD-r²SCAN": 20, "HISS": 24, "r²SCAN": 20}, "Huang_Rhys_factor": {"HSE06": 6.2, "DD-r²SCAN": 5.9, "HISS": 4.7, "r²SCAN": 4.1}}, {"charge": -1, "net_spin_μB": 2, "structure_in_HSE06": "One Co lies on a 4-fold site of Si, with 4 Si at 2.32 Å.", "relaxation_energy_eV": {"HSE06": 0.12, "DD-r²SCAN": 0.12, "HISS": 0.12, "r²SCAN": 0.09}, "phonon_energy_meV": {"HSE06": 19, "DD-r²SCAN": 19, "HISS": 25, "r²SCAN": 20}, "Huang_Rhys_factor": {"HSE06": 6.5, "DD-r²SCAN": 6.2, "HISS": 4.7, "r²SCAN": 4.8}}], "electron_capture": {"reaction": "Co_Si(0) + e⁻ → Co_Si(-1)", "centre": "neutral", "energy_released_eV": {"HSE06": 0.59, "DD-r²SCAN": 0.57, "HISS": 0.75, "r²SCAN": 0.28}, "barrier_rests_on_an_extended_curve_in": "HSE06, DD-r²SCAN, HISS and r²SCAN", "barrier_on_the_curves_eV": {"HSE06": 0.49, "DD-r²SCAN": 0.45, "HISS": 0.87, "r²SCAN": 0.1}, "Marcus's_barrier_eV": {"HSE06": 0.46, "DD-r²SCAN": 0.43, "HISS": 0.87, "r²SCAN": 0.11}, "emitted_light_eV": {"HSE06": 0.47, "DD-r²SCAN": 0.45, "HISS": 0.64, "r²SCAN": 0.19}, "its_width_at_0_K_eV": {"HSE06": 0.11, "DD-r²SCAN": 0.11, "HISS": 0.12}, "absorbed_light_that_frees_the_carrier_eV": {"HSE06": 0.71, "DD-r²SCAN": 0.69, "HISS": 0.87, "r²SCAN": 0.36}, "doubts_on_the_cross_section": "In HSE06 the capture releases over three times its relaxation energy, where one vibration gives far too little, and other routes usually take over.", "direct_multiphonon_cross_section_at_300_K_cm²": {"HSE06": 2.1e-21, "DD-r²SCAN": 6.1e-21, "HISS": 1e-24, "r²SCAN": 6.1e-17}, "its_range_among_the_hybrids_in_decades": 3.8, "in_HSE06": {"coupling_eV_per_u½Å": 0.0043, "coupling_taken_at": "Co_Si(-1)", "Sommerfeld_factor_at_300_K": 1.0, "coefficient_at_300_K_cm³_per_s": 4.3e-14, "cross_section_cm²": {"150 K": 1e-23, "450 K": 5e-20}, "its_activation_energy_near_300_K_eV": 0.21}}, "hole_capture": {"reaction": "Co_Si(-1) + h⁺ → Co_Si(0)", "centre": "attractive", "energy_released_eV": {"HSE06": 0.55, "DD-r²SCAN": 0.58, "HISS": 0.67, "r²SCAN": 0.49}, "barrier_rests_on_an_extended_curve_in": "HSE06, DD-r²SCAN and HISS", "barrier_on_the_curves_eV": {"HSE06": 0.43, "DD-r²SCAN": 0.51, "HISS": 1.0, "r²SCAN": "not found, as the level stops moving"}, "Marcus's_barrier_eV": {"HSE06": 0.38, "DD-r²SCAN": 0.44, "HISS": 0.66, "r²SCAN": 0.47}, "emitted_light_eV": {"HSE06": 0.43, "DD-r²SCAN": 0.46, "HISS": 0.55, "r²SCAN": 0.41}, "its_width_at_0_K_eV": {"HSE06": 0.1, "DD-r²SCAN": 0.1, "HISS": 0.1}, "absorbed_light_that_frees_the_carrier_eV": {"HSE06": 0.67, "DD-r²SCAN": 0.7, "HISS": 0.79, "r²SCAN": 0.59}, "doubts_on_the_cross_section": "In HSE06 the capture releases over three times its relaxation energy, where one vibration gives far too little, and other routes usually take over. The coupling is that of one of several orbitals of nearly the same energy, so the carrier's own may differ. An attractive centre often captures much faster through its hydrogen-like states.", "direct_multiphonon_cross_section_at_300_K_cm²": {"HSE06": 1.6e-18, "DD-r²SCAN": 2.8e-19, "HISS": 1.9e-22}, "its_range_among_the_hybrids_in_decades": 3.9, "in_HSE06": {"coupling_eV_per_u½Å": 0.021, "coupling_taken_at": "Co_Si(0)", "Sommerfeld_factor_at_300_K": 6.9, "coefficient_at_300_K_cm³_per_s": 2.5e-11, "cross_section_cm²": {"150 K": 1.2e-20, "450 K": 2.7e-17}, "its_activation_energy_near_300_K_eV": 0.19}}, "agreement_between_methods": {"the_level_lies": {"in the gap's lower half": "HSE06 and HISS", "in the gap's upper half": "DD-r²SCAN and r²SCAN"}, "the_lower_barrier_on_the_curves_is": {"the hole's": "HSE06", "the electron's": "DD-r²SCAN and HISS"}, "the_electron's_capture_is": {"inverted": "HSE06, DD-r²SCAN, HISS and r²SCAN"}, "the_hole's_capture_is": {"inverted": "HSE06, DD-r²SCAN, HISS and r²SCAN"}, "range_of_λ_among_the_hybrids_as_percent_of_its_mean": 3}, "atoms_in_HSE06": {"orbital_that_takes_the_carrier": "By Löwdin's projections at x = 0.5 and one k-point, which can make like atoms differ, it has 17% on Si1 (mostly p), 12% on Si4 (mostly p), 11% on Si3 (mostly p), 8% on Co1 (mostly d) and 7% on Si2 (mostly p), and 9% on the half of the atoms that is furthest from the defect.", "bonds_and_near_distances_that_change_most_Å_from_0_to_-1": ["Si6–Si1 2.391 → 2.367", "Si7–Si3 2.391 → 2.367", "Si5–Si2 2.391 → 2.368", "Si8–Si4 2.391 → 2.368", "Si9–Si1 2.346 → 2.367", "Si2–Si10 2.346 → 2.367"], "columns": "atom | place at x = 0, in Å from the defect's middle | move to x = 1, in Å | moments at x = 0 and 1, in μB", "nearest_atoms": ["Co1 | 0.00 0.00 0.00 | 0.00 0.00 0.00 | 1.74 1.97", "Si1 | 1.30 -1.30 -1.43 | 0.07 0.04 0.05 | -0.09 -0.01", "Si2 | 1.30 1.30 1.43 | 0.07 -0.04 -0.05 | -0.09 -0.02", "Si3 | -1.30 1.30 -1.43 | -0.07 -0.04 0.05 | -0.09 -0.02", "Si4 | -1.30 -1.30 1.43 | -0.07 0.04 -0.05 | -0.09 -0.02", "Si5 | 2.67 2.67 0.01 | 0.04 0.01 0.01 | -0.02 0.00", "Si6 | 2.67 -2.67 -0.01 | 0.04 -0.01 -0.01 | -0.02 0.00", "Si7 | -2.67 2.67 -0.01 | -0.04 0.01 -0.01 | -0.02 0.00", "Si8 | -2.67 -2.67 0.01 | -0.04 -0.01 0.01 | -0.02 0.00", "Si9 | -0.01 -2.73 -2.75 | 0.03 0.05 0.05 | 0.00 0.00", "Si10 | -0.01 2.73 2.75 | 0.03 -0.05 -0.05 | 0.00 0.00"]}, "curves_in_HSE06": {"columns": "x | Q in u½Å | the cell's energy in eV above its own minimum, of Co_Si(0) | of Co_Si(-1). Brackets mark a point that the curve leaves out, as one charge's electrons are changing their state there or before it, and a dash one that wasn't obtained.", "points": ["-4.32 | -7.35 | 2.599 | –", "-3.20 | -5.43 | 1.404 | –", "-2.13 | -3.62 | 0.609 | –", "-1.06 | -1.81 | 0.148 | (0.258)", "0.00 | 0.00 | 0.000 | 0.122", "0.25 | 0.42 | 0.008 | 0.069", "0.50 | 0.85 | 0.031 | 0.030", "0.75 | 1.27 | 0.068 | 0.008", "1.00 | 1.70 | 0.119 | 0.000", "2.07 | 3.52 | (0.205) | 0.138", "3.23 | 5.49 | – | 0.598", "4.43 | 7.52 | – | 1.399", "5.68 | 9.65 | – | 2.598"]}, "host_crystal": {"primitive_cell_Å": ["0.0000 2.7221 -2.7221", "-2.7221 -2.7221 0.0000", "0.0000 2.7221 2.7221"], "supercell_matrix": [[-3, -6, -3], [-3, 0, 3], [-3, 0, -3]], "nearest_image_Å": 16.3, "means_over_directions_in_HSE06": {"optical_permittivity": 11.22, "static_permittivity": 11.2}, "masses_of_one_band_and_valley_in_HSE06": {"electron": {"density_of_states": 0.32, "harmonic_mean": 0.26}, "hole": {"density_of_states": 0.57, "harmonic_mean": 0.22}}}, "notes_on_the_results": {"notes_with_values_in_HSE06_unless_they_name_another_method": ["Co_Si(0) has opposed moments, and may be a broken-symmetry stand-in for its true spin state.", "In r²SCAN the level stops moving along the line before it reaches the valence band. An excited state, which an extended curve may follow, or other motions could still take it there, so this doesn't show that holes are captured slowly.", "In r²SCAN the carrier changes its orbital on the defect between the minima. The curves keep to one orbital, so barriers beyond that change are less sure."]}, "run_times": ["HSE06 relaxation and search for lower electronic states in our DFT code, 3 runs (216 atoms): 56 to 150 s each on one H200.", "HSE06 in our DFT code: both charges' relaxations, the points of both curves, and the searches for lower electronic states (216 atoms): 626 s on one H200.", "HSE06 relaxation of the perfect supercell, and band edges in the primitive cell, in our DFT code (216 atoms): 16 s on one H200.", "HSE06 electron–phonon couplings with the band edges in our DFT code (216 atoms): 484 s on one H200.", "DD-r²SCAN in our DFT code: both charges' relaxations, the points of both curves, and the searches for lower electronic states (216 atoms): 909 s on one H200.", "DD-r²SCAN relaxation of the perfect supercell, and band edges in the primitive cell, in our DFT code (216 atoms): 21 s on one H200.", "HISS in our DFT code: both charges' relaxations, the points of both curves, and the searches for lower electronic states (216 atoms): 967 s on one H200.", "HISS relaxation of the perfect supercell, and band edges in the primitive cell, in our DFT code (216 atoms): 29 s on one H200.", "r²SCAN in our DFT code: both charges' relaxations, the points of both curves, and the searches for lower electronic states (216 atoms): 4,166 s on 32 vCPUs (AMD EPYC).", "r²SCAN relaxation of the perfect supercell, and band edges in the primitive cell, in our DFT code (216 atoms): 48 s on 32 vCPUs (AMD EPYC)."]}